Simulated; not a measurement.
{"formula": "NbMn2", "space_group": "Pmma", "property": "relaxed structure and ground state", "method": {"name": "B3LYP", "program": "dft", "in_general": "The crystal is relaxed with density functional theory in a plane-wave PAW code, using B3LYP, a hybrid functional that was fitted to molecules, with a fifth of exact exchange, with spin. DFT starts from a learned potential's guess (PET-MAD or PET-OMat) where that lies near the starting structure, and from the starting structure too where the guess goes far. A few collinear magnetic orders are tried wherever a moment survives, and the relaxation keeps the starting symmetry unless such an order lowers it. All this is at 0 K, for perfectly ordered crystals, without zero-point energy, spin–orbit coupling, a Hubbard U or long-range dispersion forces. Here r²SCAN relaxes each crystal first and searches its magnetic orders. B3LYP then relaxes it again on a coarser k-mesh, and its energy is corrected to the usual mesh by the change that r²SCAN shows between the two. In HSE06, where we tested it, that leaves an error of about 2 meV per atom in an insulator, and up to 20 in a metal. Where both functionals give a crystal no moments and a gap of over 0.15 eV, and r²SCAN shows that the coarser mesh displaces its structure, that is corrected in the same way.", "caveats": ["In a magnetic alloy or element, B3LYP has several states of the d orbitals, and one of lower symmetry may lie below this one. In our tests in HSE06 one did in four of eight such metals, by 0.04 to 0.21 eV per atom."]}, "notes": ["In a magnetic alloy or element, B3LYP has several states of the d orbitals, and one of lower symmetry may lie below this one. In our tests in HSE06 one did in four of eight such metals, by 0.04 to 0.21 eV per atom.", "B3LYP began from r²SCAN's result, and ran on a coarser k-mesh. Its energy is corrected to the usual mesh by the change that r²SCAN shows between the two, which in a metal leaves it uncertain by 5 to 20 meV per atom."], "values": {"volume_Å3_per_atom": 16.36, "density_g_per_cm3": 6.86, "formation_energy_eV_per_atom": 0.091, "band_gap_eV": 0.0, "magnetic_order": "ferrimagnetic", "net_spin_moment_μB_per_formula_unit": 0.04, "largest_atomic_spin_moment_μB": 3.73}, "structure": {"cell": {"a": 8.298, "b": 5.337, "c": 8.865}, "sites": [["Nb", "4i", 0.0729, 0, 0.3526], ["Nb", "4j", 0.0752, 0.5, 0.8516], ["Mn", "2a", 0, 0, 0], ["Mn", "2d", 0, 0.5, 0.5], ["Mn", "2e", 0.25, 0, 0.831], ["Mn", "2f", 0.25, 0.5, 0.3311], ["Mn", "4k", 0.25, 0.2476, 0.5955], ["Mn", "4k", 0.25, 0.2522, 0.0963]], "relaxed_in": "B3LYP", "starting_structure": "a calculated one from the Materials Project", "before_relaxation": {"space_group": "P6_3/mmc", "cell": {"a": 5.088, "c": 7.937}, "sites": [["Nb", "4f", "1/3", "2/3", 0.0601], ["Mn", "2a", 0, 0, 0], ["Mn", "6h", 0.8302, 0.6604, 0.25]]}}, "notes_on_the_results": {"notes": ["Relaxed NbMn₂: space group Pmma, which is within 0.1 Å of space group Cmcm, 24 atoms in the primitive cell, 16.36 Å³ per atom, 6.86 g/cm³", "The crystal began in space group P6_3/mmc with 12 atoms in the primitive cell, and lost some of that symmetry.", "Neighbours: Nb1 and Nb2 have 4 Nb (2 at 2.88 to 2.94 and 2 at 3.45 Å) and 12 Mn at 2.92 to 3.18 Å. Mn1, Mn2, Mn3 and Mn4 have 6 Mn at 2.47 to 2.71 Å and 6 Nb at 3.03 to 3.18 Å [icosahedron]. Mn5 and Mn6 have 6 Mn at 2.47 to 2.71 Å and 6 Nb at 2.92 to 3.04 Å [icosahedron].", "Formation energy: 0.091 eV per atom, from bcc Nb (space group Im-3m) and antiferromagnetic δ-Mn (space group Im-3m, not its usual form).", "Magnetism: ferrimagnetic, with a net moment of 0.04 μB per formula unit (μ₀M = 0.009 T). Its opposed Mn moments are equal, as in an antiferromagnet, and it counts as ferrimagnetic only because no symmetry relates their sites. Spins are opposed in all of the Mn4–Mn6 pairs at 2.47 Å and in all of the Mn3–Mn5 pairs at 2.47 Å. The moments within atomic spheres, whose radii are about 0.4 of each atom's shortest bond and so grow with it, are Nb2 0.07, Mn2 −3.72, Mn1 3.73, Mn3 −3.62, Mn4 3.63, Mn6 −3.68, Mn5 3.68 μB. This order is the lowest that a search in r²SCAN found from 31 collinear starts.", "r²SCAN had relaxed the crystal to 14.68 Å³ per atom.", "Band gap (B3LYP): none, so it is a metal."]}, "run_times": {"this_calculation": ["r²SCAN single point, 4 runs (12 atoms, spin-polarised): from 16 s (75 k-points) to 1.7 min (240 k-points, light settings) on 4 vCPUs, summing to 3.8 min.", "r²SCAN single point (12 atoms, 245 k-points, spin-polarised, light settings): 62 s on 16 vCPUs (AMD EPYC).", "r²SCAN relaxation, with its SCF unconverged (12 atoms, 320 k-points, spin-polarised, 2 steps): 80 s on 16 vCPUs (AMD EPYC).", "r²SCAN relaxation (12 atoms, 320 k-points, spin-polarised, 12 steps): 9.3 min on 16 vCPUs (AMD EPYC).", "r²SCAN single point, 17 runs (12 atoms, light settings): from 17 s (240 k-points, spin-polarised) to 2.5 min (245 k-points, spin-polarised) on 4 vCPUs, summing to 16 min.", "r²SCAN single point, 17 runs (spin-polarised): from 12 s (12 atoms, 245 k-points, light settings) to 83 s (24 atoms, 224 k-points) on 16 vCPUs, summing to 7.4 min.", "r²SCAN relaxation, 4 runs (spin-polarised): from 31 s (12 atoms, 320 k-points, 7 steps) to 82 s (12 atoms, 320 k-points, 8 steps) on 16 vCPUs, summing to 3.2 min.", "B3LYP single point, with its SCF unconverged, 2 runs (24 atoms, 54 k-points, spin-polarised): 3.6 to 8.2 min each on 32 vCPUs (AMD EPYC).", "B3LYP single point (24 atoms, 54 k-points, spin-polarised): 22 min on 32 vCPUs (AMD EPYC).", "B3LYP relaxation (24 atoms, 54 k-points, spin-polarised, 7 steps): 60 min on 32 vCPUs (AMD EPYC).", "Together these used 58 vCPU-hours."]}}